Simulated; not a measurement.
{"formula": "Sr2Cu4ZnSi3", "space_group": "P-4m2", "property": "orbital make-up of the electronic states", "method": {"name": "r²SCAN, with Löwdin's projections of the states", "program": "our DFT code", "known_error": "In our tests on 61 crystals, our DFT code and VASP agreed within 0.05 eV on a centre and 1 point on a share nine times in ten, but another choice of orbitals often changes a share by 10 to 60% of itself, and typically moves a centre by 0.1 eV, or by 0.3 for an early metal's d and 0.7 for a metal's p."}, "notes": ["Our DFT code projects the states on free atoms' orbitals, made orthogonal by Löwdin's method, and our own script averages over energy, so counts and shares are approximate.", "A shell's centre is the mean energy of the middle 80% of its filled states, over all its element's atoms, and its marks are the means around their 10% and 90% points. Its count includes its share of the bonds, so a formally empty shell has one too.", "In our tests against measurement (in arXiv:1505.05245 and arXiv:2007.11150), r²SCAN put the d states of Zn and Cd 1.6 to 3.2 eV too high.", "Energies are from the Fermi level, and states are counted down to −12 eV, or −17 for Zn 3d and Si 3p. A shell may have gaps between its marks, so its centre is a mean and needn't be a level. Weight in a distant band can pull a mark far out, and the centre too.", "Densities of states are of both spins, and are converged to about 5%, except beside narrow peaks and in dips. Those at the Fermi level are averaged over about 0.1 eV, so beside a steep edge they take in its tail.", "The rest of the states lies in shells that aren't named, such as most elements' outer s, or in no orbital, as between the atoms. Most metals' empty p shells aren't projected on, so their neighbours' counts and shares take in part of that weight.", "The empty d shell of Sr is projected on for the shares, and not for the counts.", "The d shell of Sr is wide enough to take in part of the neighbours' states, so its weight at the Fermi level can be too high."], "structure": {"cell": {"a": 4.191, "c": 9.945}, "sites": [["Sr", "2g", 0, 0.5, 0.2457], ["Cu", "1a", 0, 0, 0], ["Cu", "1b", 0.5, 0.5, 0], ["Cu", "2g", 0, 0.5, 0.6293], ["Zn", "1c", 0.5, 0.5, 0.5], ["Si", "1d", 0, 0, 0.5], ["Si", "2g", 0, 0.5, 0.8759]], "relaxed_in": "r²SCAN", "starting_structure": "a calculated one from the Alexandria database"}, "values": {"filled_shells": {"Cu 3d": {"electrons_per_atom": 9.7, "centre_eV": -3.46, "lower_mark_eV": -4.3, "upper_mark_eV": -2.5}, "Zn 3d": {"electrons_per_atom": 10.0, "centre_eV": -7.61, "lower_mark_eV": -7.7, "upper_mark_eV": -7.3}, "Si 3p": {"electrons_per_atom": 3.6, "centre_eV": -2.7, "lower_mark_eV": -5.3, "upper_mark_eV": -0.5}}, "states_at_the_fermi_level_per_eV_per_atom": 0.43, "mean_states_per_eV_per_atom_in_ranges_from_the_fermi_level": {"−1.5 to 0 eV": 0.45, "−0.3 to 0 eV": 0.38, "0 to 0.3 eV": 0.4, "0 to 1.5 eV": 0.33}, "shares_at_the_fermi_level_percent": {"Si 3p": 36, "Sr 4d": 29, "Cu 3d": 11, "the rest": 24}, "states_at_the_fermi_level_per_eV_per_atom_of_its_element": {"Sr 4d": 0.62, "Cu 3d": 0.12, "Zn 3d": 0.008, "Si 3p": 0.5}}, "ground_state": {"method": "r²SCAN", "program": "our DFT code", "energy_above_hull_meV_per_atom": 55, "magnetic_order": "none"}, "notes_on_the_results": {"notes": ["Within 1.5 eV of the Fermi level the density of states, per eV and atom and averaged over about 0.1 eV, is highest (0.56) at −0.95 eV. Within 1.5 eV of the Fermi level it is lowest (0.25) at +1.25 eV."]}, "run_times": {"this_property": ["Our DFT code, r²SCAN single point with density of states, 2 runs (10 atoms, 324 k-points, 1,792-point k-mesh for the density of states): 26 to 32 s each on 16 vCPUs (AMD EPYC).", "Of these, the runs added for the analysis of the shells (methods run: r²SCAN) used 6.9 vCPU-minutes.", "Of these, the runs added for the analysis of the Fermi level (methods run: r²SCAN) used 8.5 vCPU-minutes.", "A calculation may also rest on runs that weren't added for it."]}}